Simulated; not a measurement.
{"formula": "CaGe4O9", "space_group": "C2", "property": "electric field gradients and quadrupole couplings", "method": {"name": "r²SCAN", "program": "dft", "known_error": "In our tests on 74 crystals, 83 quadrupole couplings of various elements lay typically 10% from the measured ones, and within 25% four times in five, though small ones can be far off."}, "notes": ["The gradients are for atoms at rest. Vzz is the tensor's principal value of largest size. A coupling is the size of eQVzz/h, for the isotope's tabulated quadrupole moment Q (Stone, IAEA, INDC(NDS)-0833, 2021). A site's number counts its element's sites in the structure's order.", "The remaining notes are on the crystal's structure and ground state.", "The gap in r²SCAN is typically 20 to 30% too narrow, by our tests."], "caution": "Some of these results are doubtful; see the notes after them.", "structure": {"cell": {"a": 7.208, "b": 11.119, "c": 4.715, "beta": 116.13}, "sites": [["Ca", "2a", 0, 0, 0], ["Ge", "2a", 0, 0.6865, 0], ["Ge", "2b", 0, 0.5105, 0.5], ["Ge", "4c", 0.2249, 0.286, 0.3173], ["O", "2a", 0, 0.2295, 0], ["O", "4c", 0.1051, 0.8168, 0.8467], ["O", "4c", 0.1441, 0.5718, 0.8755], ["O", "4c", 0.2017, 0.4211, 0.4918], ["O", "4c", 0.2218, 0.6731, 0.4023]], "relaxed_in": "r²SCAN", "starting_structure": "a calculated one from the Open Quantum Materials Database"}, "values": {"sites": {"Ca": {"Vzz_1e21_V_per_m2": 4.41, "asymmetry": 0.19, "isotope": "43Ca", "quadrupole_coupling_size_MHz": 4.35, "highest_NQR_line_MHz": 0.93}, "Ge1": {"Vzz_1e21_V_per_m2": -3.08, "asymmetry": 0.2, "isotope": "73Ge", "quadrupole_coupling_size_MHz": 14.6, "highest_NQR_line_MHz": 2.43}, "Ge2": {"Vzz_1e21_V_per_m2": -11.2, "asymmetry": 0.01, "isotope": "73Ge", "quadrupole_coupling_size_MHz": 53.0, "highest_NQR_line_MHz": 8.84}, "Ge3": {"Vzz_1e21_V_per_m2": -7.27, "asymmetry": 0.37, "isotope": "73Ge", "quadrupole_coupling_size_MHz": 34.5, "highest_NQR_line_MHz": 5.68}, "O1": {"Vzz_1e21_V_per_m2": 11.6, "asymmetry": 0.77, "Vzz_axis": "at 21° to its shortest bond (to Ge)", "isotope": "17O", "quadrupole_coupling_size_MHz": 7.19, "highest_NQR_line_MHz": 1.97}, "O2": {"Vzz_1e21_V_per_m2": 9.86, "asymmetry": 0.84, "Vzz_axis": "at 20° to its shortest bond (to Ge)", "isotope": "17O", "quadrupole_coupling_size_MHz": 6.1, "highest_NQR_line_MHz": 1.66}, "O3": {"Vzz_1e21_V_per_m2": 9.56, "asymmetry": 0.94, "Vzz_axis": "at 18° to its shortest bond (to Ge)", "isotope": "17O", "quadrupole_coupling_size_MHz": 5.92, "highest_NQR_line_MHz": 1.58}, "O4": {"Vzz_1e21_V_per_m2": 11.6, "asymmetry": 0.72, "Vzz_axis": "at 19° to its shortest bond (to Ge)", "isotope": "17O", "quadrupole_coupling_size_MHz": 7.18, "highest_NQR_line_MHz": 1.99}, "O5": {"Vzz_1e21_V_per_m2": 10.4, "asymmetry": 0.58, "Vzz_axis": "at 21° to its shortest bond (to Ge)", "isotope": "17O", "quadrupole_coupling_size_MHz": 6.44, "highest_NQR_line_MHz": 1.83}}}, "ground_state": {"method": "r²SCAN", "program": "dft", "energy_above_hull_meV_per_atom": 27, "magnetic_order": "none"}, "notes_on_the_results": {"notes": ["By Löwdin's projections, O1's p orbital along the axis of Vzz holds 1.50 electrons, and the two across it 1.79 each on average; O4's p orbital along the axis of Vzz holds 1.50 electrons, and the two across it 1.79 each on average; O5's p orbital along the axis of Vzz holds 1.50 electrons, and the two across it 1.78 each on average. These counts move charge from anions to cations, so they compare only between sites with like neighbours, and to about 0.03 electron. In our tests such counts followed large changes of a gradient, but not always those of about 10%.", "Where the asymmetry is near 1, Vzz's sign and axis say little."]}, "run_times": {"this_property": ["r²SCAN single point with electric field gradients (14 atoms, 240 k-points): 24 s on 4 vCPUs (AMD EPYC).", "r²SCAN single point (14 atoms, 240 k-points): 37 s on 4 vCPUs (AMD EPYC).", "Together these used 4.1 vCPU-minutes."]}}